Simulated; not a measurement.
{"material": "amorphous Ge₃₉Te₃₂Se₂₉", "nominal_atomic_percent": {"Ge": 39.0, "Se": 29.0, "Te": 32.0}, "how_its_cells_were_made": "A learned potential (a NEP) cooled 6 melts of about 100 atoms (starting temperature 1200 K) at 0.7 K/ps, under 0.3 GPa, and another, PET-MAD, annealed them. VASP, in r²SCAN+rVV10 without spin, then relaxed each glass's atoms and volume at 0 K. The melts were cooled under a load, which was chosen to bring six trial glasses near their measured densities. So fast a quench leaves more disorder than a real glass has, and the composition may really crystallise or unmix.", "cell": "Number 3 of 6. One cell's values scatter about the glass's.", "atoms_in_the_cell": {"Ge": 39, "Se": 29, "Te": 32}, "structure": {"method": "A learned potential's quench, last relaxed in r²SCAN+rVV10 by our DFT code.", "cubic_cell_side_angstrom": 14.604, "positions_angstrom": {"Ge": [[1.96, 12.26, 3.17], [11.49, 0.75, 10.68], [6.58, 0.91, 6.32], [7.07, 4.31, 2.54], [7.77, 9.86, 2.62], [6.6, 14.52, 12.16], [1.12, 3.24, 5.54], [7.33, 1.66, 10.46], [14.23, 11.18, 6.18], [2.98, 7.17, 13.39], [4.85, 12.87, 8.72], [2.45, 10.03, 9.15], [12.67, 1.34, 4.7], [11.06, 9.39, 5.75], [14.32, 2.22, 12.11], [9.82, 3.0, 3.54], [10.9, 7.08, 11.35], [8.73, 9.91, 11.35], [5.18, 7.36, 7.96], [4.23, 9.7, 0.97], [9.9, 9.53, 0.02], [13.6, 3.11, 1.72], [3.65, 4.47, 1.14], [0.36, 9.37, 0.66], [12.86, 10.76, 12.75], [10.27, 0.93, 14.13], [14.42, 5.38, 13.57], [0.01, 13.33, 10.05], [1.87, 6.39, 7.34], [5.65, 12.32, 3.72], [0.82, 8.5, 7.95], [9.82, 3.04, 0.98], [10.66, 0.53, 7.8], [8.99, 7.94, 8.45], [0.45, 8.36, 11.21], [4.45, 3.83, 11.58], [4.45, 5.21, 5.05], [3.0, 0.55, 11.06], [11.36, 9.43, 3.25]], "Se": [[8.48, 4.78, 4.35], [12.04, 11.12, 7.1], [0.23, 1.02, 5.61], [6.3, 6.02, 6.31], [13.13, 0.12, 12.31], [7.51, 10.23, 0.31], [8.17, 4.77, 0.5], [0.14, 8.93, 5.69], [1.39, 2.16, 10.42], [3.51, 12.62, 4.9], [12.7, 0.95, 2.33], [1.53, 6.0, 11.86], [10.5, 13.49, 9.54], [11.14, 14.3, 5.59], [5.22, 5.82, 2.76], [10.63, 9.1, 9.82], [2.13, 9.98, 2.44], [6.8, 3.94, 10.82], [9.42, 8.09, 2.62], [12.38, 1.87, 8.76], [5.74, 9.77, 3.79], [13.78, 7.43, 9.3], [13.9, 11.58, 0.12], [13.82, 11.01, 10.6], [8.99, 7.82, 12.8], [11.67, 3.45, 5.03], [2.09, 13.06, 11.45], [3.61, 5.82, 8.87], [2.6, 6.64, 5.03]], "Te": [[0.13, 4.49, 7.58], [8.47, 2.08, 7.98], [6.28, 1.82, 2.5], [10.43, 11.69, 12.75], [0.51, 4.52, 3.33], [6.89, 12.96, 6.92], [8.59, 9.57, 6.48], [0.87, 2.67, 14.42], [5.11, 5.62, 13.63], [12.06, 7.03, 6.28], [1.96, 6.59, 1.11], [4.25, 9.62, 7.12], [5.97, 12.27, 11.2], [4.47, 1.39, 13.1], [6.88, 7.52, 9.94], [8.03, 14.11, 14.24], [4.81, 12.39, 0.86], [12.9, 8.08, 12.99], [3.7, 2.74, 5.37], [13.31, 8.03, 2.41], [4.68, 0.99, 9.05], [12.93, 4.24, 11.47], [14.08, 12.45, 3.94], [1.45, 12.18, 7.83], [10.01, 5.72, 7.63], [8.33, 0.81, 4.1], [11.01, 11.72, 2.0], [11.78, 4.79, 0.93], [3.25, 9.67, 12.97], [8.89, 11.93, 3.73], [9.76, 2.33, 11.85], [2.45, 13.78, 1.13]]}}, "density": {"method": "The volume that VASP's r²SCAN+rVV10 gave after the learned potential's quench.", "known_error": "It was about 4% under the measured density in 32 chalcogenide glasses and films.", "g_per_cm3": 4.91}, "thermal_conductivity": {"method": "Calculated by the harmonic theory of Allen and Feldman, in r²SCAN+rVV10 without spin, by our plane-wave PAW DFT code. That relaxed the cell's atoms again at its volume, to 0.003 eV/Å, and found its force constants by perturbation theory, at 300 eV and Γ. They were interpolated to 4×4×4 wavevectors, with the long-ranged forces of the Born charges. A mode's diffusivity sums its couplings to the others by the heat flux, and we gave that sum's delta function a Gaussian's standard deviation of 0.35 meV, which is four spacings of the lower half of the modes. The modes have Bose–Einstein statistics, and the structure is frozen at every temperature. Anharmonicity, the long free paths of sound waves, any electrons' heat and a film's interfaces are left out.", "known_error": "It usually reads low, and it failed its check on changes. For about 35 chalcogenide glasses and films at room temperature, it gave a median of about 0.75 of the measured value, and 0.6 to 1.15 for eight in ten. Most bulk selenides read about 0.7, as did Ge₂Sb₂Te₅, the best-measured film, while one laboratory's films and two Te-rich glasses mostly read high. It followed the changes among bulk Ge–Ga–Se glasses, but among like tellurides it did worse than assuming none. Other temperatures are unchecked, and many such glasses soften or crystallise below 600 K.", "at_300_k_w_per_m_k": 0.136, "along_x_y_and_z_at_300_k_w_per_m_k": [0.165, 0.0957, 0.148], "by_temperature_w_per_m_k": {"100 K": 0.125, "150 K": 0.131, "200 K": 0.134, "250 K": 0.135, "300 K": 0.136, "400 K": 0.137, "500 K": 0.137, "600 K": 0.137}}, "dielectric_response": {"method": "Perturbation theory in r²SCAN+rVV10 by our DFT code, on one shifted k-point, with the ions' part from the harmonic modes at Γ. One soft mode can dominate that part in a cell.", "known_error": "These weren't checked against measurements, and defect levels in a quenched cell's gap can inflate them. In 99 chalcogenide cells the electronic constant was a median 6% above that of a method in VASP, and the static one 9%. In this cell, the program warned that the k-points may be too few for this response.", "electronic_dielectric_constant": 11.4, "static_dielectric_constant": 18.4, "mean_born_charges_e": {"Ge": 2.19, "Se": -1.7, "Te": -1.13}}, "run_times": ["r²SCAN+rVV10 relaxation, perturbation theory with a field and Allen–Feldman sums in our DFT code (100 atoms): 1,126 s on 16 vCPUs (AMD EPYC)."]}